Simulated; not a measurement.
{"formula": "EuClF", "space_group": "P4/nmm", "property": "magnetic ordering temperature, exchange couplings and magnons", "method": {"name": "r²SCAN+U (U = 5.4 eV on Eu) linear response, with a classical Monte Carlo", "program": "The DFT code and UppASD 6.0.2", "known_error": "It gave 0.5 to 2.9 times the measured one, and came within a quarter for none."}, "notes": ["These values belong to the calculated collinear order, which may well not be the real one, and another order would have others.", "The spins are turned slightly, with all the electrons free to relax, and the energy is mapped on E = −Σ J e·e over pairs of unit vectors, so a positive J favours parallel spins.", "The model leaves out anisotropy, which can hold a collinear order against a small gain.", "The Curie–Weiss temperature is much rougher than an ordering temperature, and can have the wrong sign where couplings compete.", "A coupling's neighbours are the number of such pairs that an atom of its first site has, on average.", "With the same couplings, quantum spins S would have mean-field and Curie–Weiss temperatures (S + 1)/S times as large as these classical ones.", "The model leaves out the spins' dipolar energy, which matters where they order at a few kelvin.", "With a U the couplings and magnons may still be too strong. Classical spins order too low, which can hide that in the temperature.", "The remaining notes are on the crystal's structure and ground state.", "r²SCAN can make the volume of a compound of divalent Eu 5% too small.", "r²SCAN puts europium's filled 4f states too high, so the real gap may be much wider than r²SCAN's.", "r²SCAN can choose the wrong magnetic order, or give one to a crystal that really has none."], "caution": "Some of these results are doubtful; see the notes after them.", "structure": {"origin_choice": 2, "cell": {"a": 4.087, "c": 6.978}, "sites": [["Eu", "2c", 0.25, 0.25, 0.2053], ["Cl", "2c", 0.25, 0.25, 0.6456], ["F", "2a", 0.75, 0.25, 0]], "relaxed_in": "r²SCAN", "starting_structure": "a calculated one from the Materials Project"}, "values": {"curie_temperature_K": null, "mean_field_temperature_K": null, "curie_weiss_temperature_K": 2.0, "model_keeps_the_order": false, "magnon_bandwidth_meV": null, "mean_spins_with_what_they_induce_μB": {"Eu": 7.0}, "chief_couplings": [{"pair": "Eu–Eu", "distance_Å": 4.07, "neighbours": 4, "J_meV": -0.05}, {"pair": "Eu–Eu", "distance_Å": 4.09, "neighbours": 4, "J_meV": 0.05}, {"pair": "Eu–Eu", "distance_Å": 5.03, "neighbours": 4, "J_meV": 0.09}, {"pair": "Eu–Eu", "distance_Å": 5.78, "neighbours": 4, "J_meV": 0.02}, {"pair": "Eu–Eu", "distance_Å": 6.98, "neighbours": 2, "J_meV": 0.03}]}, "ground_state": {"method": "r²SCAN", "program": "dft", "energy_above_hull_meV_per_atom": 0, "magnetic_order": "ferromagnetic", "kind_of_order_is_decided_in_this_method": false}, "notes_on_the_results": {"notes": ["Europium's couplings are weak, so they can be sensitive to the PAW data, to the U, and to the orbitals on which that acts, which here are orthogonalised pseudo-atomic ones.", "In this calculation it is an insulator.", "All of one atom's couplings add up to: Eu +0.51 meV. The model fades them out between 7 and 14 Å, and each sum is of the faded ones, though the chief couplings are given whole.", "Cooled in UppASD, the model ends in another collinear order, 0.15 meV per spin below this order. That gain is 36.5% of the cooled state's energy. In that state the Eu–Eu pairs at 4.07 Å that are parallel in this order have a mean cosine of −1.00, and the Eu–Eu pairs at 6.98 Å that are parallel in this order have a mean cosine of −1.00.", "In a classical Monte Carlo (UppASD) the cooled state orders at 2.4 K, against 3.1 K in mean field. Since that state isn't the collinear order that was calculated, neither of its temperatures is given as a value. Couplings from small turns may not hold so far from the calculated order, so they suggest only that turning some spins would lower it.", "The response is on a k-mesh of 245 points, with a smearing of 0.05 eV.", "The remaining notes are on the crystal's structure and ground state.", "The magnetic order is undecided, since the lowest states are too close to rank with confidence.", "The gap depends on the order: in r²SCAN and on the same k-points, another state, with opposed spins and no net moment, has a gap that is 0.15 eV wider."]}, "run_times": {"this_property": ["r²SCAN+U single point (6 atoms, 128 k-points, spin-polarised, light settings): 9 s on 4 vCPUs (AMD EPYC).", "r²SCAN+U single point with exchange couplings (6 atoms, 245 k-points, spin-polarised): 4.8 min on 4 vCPUs (Intel Xeon).", "UppASD, classical Heisenberg Monte Carlo temperature scan with the model's ground state (2 spins and 180 couplings per cell, supercells of some thousands of spins): 2.1 min on 2 vCPUs (AMD EPYC).", "Together these used 24 vCPU-minutes."]}}